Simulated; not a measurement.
{"formula": "CsNaSnI6", "space_group": "P312", "property": "Bader charges", "method": {"name": "r²SCAN+rVV10, with Bader's analysis of the density", "program": "our DFT code", "known_error": "In our tests on over 100 crystals, our DFT code's and VASP's mean charges of an element differed by 0.01 e in the median, and by about 0.3 e at most, in perchlorates, where our DFT code's match a calculation with all the electrons."}, "notes": ["A Bader charge is not an oxidation state: in a salt it's usually smaller, and in an alloy it also counts how the atoms share the space.", "Our own script averages the atoms' charges, and gives any maximum of the density on a bond between two like atoms of a non-metal or metalloid to those atoms.", "The values leave out spin–orbit coupling.", "The remaining notes are on the crystal's structure and ground state.", "The gap of a halide in r²SCAN+rVV10 is typically 25 to 35% too narrow, by our tests.", "With spin–orbit coupling a gap in r²SCAN+rVV10 is usually too narrow, so it needn't be nearer the real one than the gap without."], "values": {"mean_charges_e": {"Cs": 0.84, "Na": 0.86, "Sn": 1.37, "I": -0.51}, "mean_basin_volumes_Å3": {"Cs": 41.0, "Na": 9.8, "Sn": 18.0, "I": 53.8}}, "structure": {"cell": {"a": 7.783, "c": 8.365}, "sites": [["Cs", "1a", 0, 0, 0], ["Na", "1d", "1/3", "2/3", 0.5], ["Sn", "1f", "2/3", "1/3", 0.5], ["I", "6l", 0.3744, 0.025, 0.7011]], "relaxed_in": "r²SCAN+rVV10", "starting_structure": "a calculated one from the Alexandria database"}, "ground_state": {"method": "r²SCAN+rVV10", "program": "our DFT code", "energy_above_hull_meV_per_atom": 101, "magnetic_order": "none"}, "notes_on_the_results": {"notes": ["The basins leave out 11% of the cell, where the density is under 0.001 electrons per bohr³."]}, "run_times": {"this_property": ["Our DFT code, r²SCAN+rVV10 single point with Bader charges (9 atoms, 5×5×5 k-mesh): 51 s on 4 vCPUs (Intel Xeon)."]}}